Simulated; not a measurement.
{"material": "amorphous Zn₄₈Sn₂₈Si₁₈In₆ oxide", "family": "amorphous oxide semiconductors", "design": {"base": "Zn", "second": "In", "second_percent": 6, "third": "Si", "third_percent": 18, "fourth": "Sn", "fourth_percent": 28}, "nominal_atomic_percent": {"In": 2.41, "O": 59.84, "Si": 7.23, "Sn": 11.24, "Zn": 19.28}, "method": "One cell of this glass, which learned potentials quenched from the melt and DFT then relaxed. One cell's values scatter about the glass's. Springs kept the hot anions from pairing. So fast a quench leaves more disorder than a real glass has, and the composition may really crystallise or unmix. VASP then calculated the cells in r²SCAN+rVV10 at one k-point, without spin. A cell counts as relaxed if no force is over 0.15 eV/Å. A learned potential proposes how the ions follow a strain or a field, and directions in which it slides are pinned. That can leave one cell's modulus a fifth too high. The moduli are Voigt's averages, an upper bound. Neighbours are counted within 1.32 times the cation's usual distance to its three nearest anions, and their means are over the cations. The mean bond length averages each kind of bond's median. The formation energy is from the elements' crystals and molecules, whose runs had their own cutoff and k-meshes, with no correction. The electrons' responses are plain r²SCAN's. ε∞ is from our DFT code, by perturbation theory on a 3×3×3 mesh, with the cells as VASP had relaxed them. The ions' part of κ is VASP's, with Born charges from a finite field at one k-point. The spectrum is VASP's, of independent electrons on a 3×3×3 mesh, with the empty bands raised by HSE06's shift. Tauc's line is fitted where α is 30,000 to 200,000 per cm, and no gap is given where it ends well below the cells' lowest transitions. The index is at 633 nm, from our DFT code's ε∞, with that spectrum's dispersion.", "check_against_measurements": {"summary": "Against measurements on dense films and bulk glasses of oxides and oxynitrides, this method's mean error, and its root-mean-square error in a change, were: density 1% low and 5% (45 cases); Young's modulus 18% low and 21% (29 cases); index 1% high and 3% (34 cases); dielectric constant κ 3% low and 37% (76 cases); Tauc gap 13% low and 23% (31 cases, and 1 with no value). Over amorphous materials of all sorts, they were 1% high and 2% for 50 bond lengths, and 1% high and 13% for 53 coordination numbers. No formation energy or thermal conductivity was compared. Those cases had ε∞ from VASP's finite field at one k-point, so the index and κ with our DFT code's ε∞ haven't been compared with measurements.", "properties": {"density": {"bar": "met", "least_change_taken_as_resolved": "12%"}, "Young's modulus": {"bar": "missed, with an error in a change of 21% (23% among films), against a bar of 11% and 64% for predicting no change", "least_change_taken_as_resolved": "26%"}, "refractive index": {"bar": "missed, with an error in a change of 4.1% among films, against a bar of 3.5% and 19% for predicting no change", "least_change_taken_as_resolved": "7%"}, "dielectric constant κ": {"bar": "missed, with an error in a change of 37% (45% among films), against a bar of 15% and 90% for predicting no change", "least_change_taken_as_resolved": "57%"}, "mean bond length": {"bar": "missed, with an error in a change of 2.7% among films, against a bar of 2% and 22% for predicting no change", "least_change_taken_as_resolved": "4%"}, "mean coordination number": {"bar": "missed, with an error in a change of 13% (15% among films), against a bar of 10% and 69% for predicting no change", "least_change_taken_as_resolved": "17%"}}}, "atoms_in_the_cell": {"In": 2, "O": 58, "Si": 7, "Sn": 11, "Zn": 19}, "density_g_per_cm3": 5.515, "youngs_modulus_gpa": 108.243, "mean_coordination": 4.821, "mean_bond_length_angstrom": 1.975, "formation_energy_ev_per_atom": -1.942, "static_dielectric_constant": 13.884, "refractive_index": 1.978, "bulk_modulus_gpa": 102.23, "shear_modulus_gpa": 40.892, "electronic_dielectric_constant": 3.772, "hse06_gap_between_levels_at_gamma_ev": 2.784, "failures": [], "structure_from_the_learned_potential": {"cubic_cell_side_angstrom": 10.589, "positions_angstrom": {"In": [[7.199, 4.926, 6.199], [7.033, 2.302, 2.026]], "O": [[8.49, 2.556, 0.531], [2.746, 0.757, 3.851], [6.194, 0.314, 2.451], [2.61, 0.037, 7.662], [8.357, 1.636, 3.55], [10.123, 7.75, 5.674], [1.562, 2.03, 9.448], [9.032, 9.694, 1.471], [2.389, 5.807, 9.018], [0.678, 1.65, 6.353], [0.328, 10.216, 10.101], [7.809, 10.41, 9.465], [8.652, 5.967, 7.575], [5.453, 0.735, 5.426], [2.39, 6.937, 6.548], [7.925, 1.507, 6.428], [6.07, 1.659, 0.091], [7.597, 6.657, 5.167], [4.7, 2.548, 2.539], [10.561, 9.664, 7.291], [0.21, 1.203, 1.629], [9.832, 10.347, 4.772], [9.604, 1.866, 8.674], [9.629, 4.598, 2.346], [5.535, 7.487, 3.714], [3.782, 9.345, 1.812], [7.818, 3.728, 8.561], [4.289, 5.371, 2.258], [5.92, 5.413, 7.935], [2.313, 8.301, 9.552], [4.37, 8.681, 6.192], [7.961, 7.115, 2.579], [2.958, 4.12, 4.338], [3.589, 0.688, 0.027], [5.082, 5.474, 5.32], [6.167, 8.55, 1.147], [0.711, 4.44, 7.1], [1.963, 3.553, 1.702], [0.176, 4.23, 9.837], [6.636, 5.358, 0.363], [5.328, 9.743, 9.2], [0.632, 5.488, 4.126], [3.872, 3.656, 9.88], [3.176, 3.189, 7.304], [1.658, 6.376, 0.99], [0.329, 2.887, 4.073], [2.913, 7.211, 3.454], [5.785, 1.828, 7.877], [4.097, 6.847, 0.149], [7.32, 7.882, 9.442], [6.044, 3.225, 5.599], [7.168, 9.049, 7.198], [9.02, 4.042, 5.117], [6.798, 4.142, 3.085], [1.064, 9.298, 1.77], [1.62, 9.313, 5.184], [9.007, 6.45, 0.082], [7.392, 9.082, 4.37]], "Si": [[6.336, 1.784, 6.296], [0.078, 9.284, 5.71], [10.563, 10.283, 1.096], [7.165, 7.557, 3.932], [10.078, 4.318, 3.884], [6.856, 9.316, 8.752], [2.535, 6.835, 10.206]], "Sn": [[1.982, 3.897, 8.812], [8.074, 8.068, 0.762], [2.233, 5.272, 2.775], [7.674, 1.86, 9.399], [3.892, 7.023, 5.287], [4.54, 7.5, 1.999], [9.504, 1.757, 5.183], [4.963, 4.083, 3.865], [0.599, 0.668, 8.305], [7.495, 5.71, 9.195], [5.34, 10.404, 0.667]], "Zn": [[2.354, 9.753, 0.227], [8.477, 7.702, 6.68], [0.663, 6.199, 6.163], [10.527, 5.441, 0.689], [4.798, 4.953, 0.288], [2.183, 9.381, 3.312], [2.767, 8.607, 7.569], [8.202, 10.371, 3.258], [1.853, 3.392, 5.828], [4.114, 0.868, 8.622], [9.719, 3.888, 8.097], [6.014, 9.501, 5.722], [3.506, 2.515, 0.85], [4.672, 0.849, 3.582], [7.837, 5.197, 1.888], [2.356, 0.5, 5.754], [4.841, 3.852, 7.993], [10.441, 2.51, 0.172], [1.57, 1.98, 2.845]]}}, "structure_relaxed_by_dft": {"cubic_cell_side_angstrom": 10.552, "positions_angstrom": {"In": [[7.18, 4.913, 6.171], [7.016, 2.31, 2.02]], "O": [[8.471, 2.547, 0.528], [2.74, 0.753, 3.843], [6.193, 0.313, 2.43], [2.59, 0.035, 7.647], [8.327, 1.648, 3.548], [10.083, 7.707, 5.624], [1.548, 2.012, 9.425], [8.997, 9.667, 1.471], [2.38, 5.777, 8.985], [0.678, 1.63, 6.333], [0.301, 10.174, 10.055], [7.748, 10.35, 9.504], [8.649, 5.949, 7.555], [5.394, 0.735, 5.414], [2.376, 6.892, 6.543], [7.89, 1.478, 6.398], [6.036, 1.677, 0.089], [7.57, 6.645, 5.162], [4.695, 2.539, 2.531], [10.507, 9.605, 7.26], [0.217, 1.197, 1.634], [9.828, 10.307, 4.727], [9.548, 1.844, 8.608], [9.601, 4.574, 2.331], [5.521, 7.475, 3.703], [3.773, 9.322, 1.825], [7.77, 3.716, 8.523], [4.281, 5.349, 2.244], [5.894, 5.426, 7.898], [2.288, 8.278, 9.513], [4.354, 8.653, 6.186], [7.953, 7.117, 2.568], [2.949, 4.087, 4.311], [3.567, 0.696, 0.037], [5.056, 5.457, 5.309], [6.143, 8.522, 1.131], [0.716, 4.405, 7.065], [1.947, 3.541, 1.681], [0.168, 4.213, 9.786], [6.614, 5.342, 0.368], [5.275, 9.709, 9.16], [0.635, 5.474, 4.109], [3.861, 3.637, 9.825], [3.179, 3.136, 7.27], [1.656, 6.356, 0.989], [0.331, 2.876, 4.072], [2.901, 7.187, 3.441], [5.774, 1.812, 7.864], [4.088, 6.833, 0.139], [7.259, 7.832, 9.401], [6.013, 3.217, 5.588], [7.159, 9.05, 7.18], [8.986, 4.038, 5.115], [6.789, 4.143, 3.092], [1.057, 9.252, 1.759], [1.64, 9.259, 5.174], [8.991, 6.447, 0.067], [7.377, 9.071, 4.371]], "Si": [[6.302, 1.77, 6.279], [0.088, 9.234, 5.675], [10.521, 10.245, 1.091], [7.151, 7.547, 3.924], [10.041, 4.306, 3.877], [6.805, 9.276, 8.732], [2.525, 6.813, 10.165]], "Sn": [[1.973, 3.871, 8.766], [8.044, 8.054, 0.744], [2.223, 5.251, 2.761], [7.641, 1.851, 9.366], [3.866, 7.0, 5.277], [4.529, 7.479, 1.992], [9.476, 1.74, 5.174], [4.951, 4.07, 3.854], [0.588, 0.653, 8.269], [7.472, 5.692, 9.163], [5.324, 10.377, 0.653]], "Zn": [[2.348, 9.724, 0.225], [8.461, 7.695, 6.676], [0.645, 6.166, 6.148], [10.493, 5.422, 0.678], [4.776, 4.937, 0.274], [2.175, 9.331, 3.298], [2.771, 8.567, 7.558], [8.184, 10.342, 3.236], [1.852, 3.356, 5.79], [4.068, 0.922, 8.591], [9.674, 3.871, 8.05], [5.993, 9.473, 5.705], [3.501, 2.512, 0.849], [4.661, 0.828, 3.556], [7.816, 5.196, 1.887], [2.382, 0.481, 5.741], [4.83, 3.855, 7.94], [10.422, 2.512, 0.191], [1.572, 1.969, 2.842]]}}, "run_times": ["r²SCAN response to a field in our DFT code, 4 runs (97 to 102 atoms): 25 to 38 s each on one H100."]}